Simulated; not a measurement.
{"series": "AlN with n Ca on cation sites and n Ti on cation sites, in a cell of 48 formula units, as a film at +2% strain", "what_changes": "the number n", "about": "These values are gathered from the members' own records, and the series may have further members that aren't given here. A pair of members is compared in the methods that have both. The methods disagree on it if two put it in opposite orders, each by more than any stated margin, and it's otherwise too close to tell if one is within that margin. Signs are counted likewise. A percentage is null where the mean size is within the margin. Agreement between methods doesn't show that they're right.", "quantities": [{"quantity": "the wurtzite phase's gap, in eV", "methods_and_checks": ["DFT, from structures that the learned potential PET-MAD proposed. Each semilocal functional has its own relaxations, and any other method is a single point on those of r²SCAN+rVV10. A film is a bulk cell, strained from its own composition's stress-free wurtzite phase. The gap counts a defect's level. The nearest checks against measurements follow. The HSE06 gap, against AlScN, AlBN, AlYN and ZnMgO films: 12% off on 13 values (mark 10%); the changes are 39% off; 7 of 8 go the right way. This missed our marks."], "members": [{"member": "n = 0 (Al48N48)", "r²SCAN+rVV10": 4.47, "r²SCAN": 4.48, "PBEsol": 3.7, "LDA": 4.0, "HSE06": 5.2, "G₀W₀@r²SCAN": 5.96}, {"member": "n = 4 (Al40Ca4Ti4N48)", "r²SCAN+rVV10": 1.97, "r²SCAN": 1.97, "PBEsol": 1.72, "LDA": 1.69, "HSE06": 2.95}, {"member": "n = 8 (Al32Ca8Ti8N48)", "r²SCAN+rVV10": 1.61, "r²SCAN": 1.62, "PBEsol": 1.37, "LDA": 1.34, "HSE06": 2.5}], "agreement": {"margin": 0.03, "all methods": {"on_each_member's_sign": {"agree": 3, "disagree": 0}, "on_each_pair's_order": {"agree": 3, "disagree": 0}}, "r²SCAN against r²SCAN+rVV10": {"on_each_member's_sign": {"agree": 3, "disagree": 0}, "on_each_pair's_order": {"agree": 3, "disagree": 0}, "mean_difference": 0.00667, "mean_absolute_difference_as_percent_of_the_mean_size": 0.2, "mean_absolute_difference_in_changes_between_members_as_percent_of_their_mean_size": 0.3}, "PBEsol against r²SCAN+rVV10": {"on_each_member's_sign": {"agree": 3, "disagree": 0}, "on_each_pair's_order": {"agree": 3, "disagree": 0}, "mean_difference": -0.42, "mean_absolute_difference_as_percent_of_the_mean_size": 15.7, "mean_absolute_difference_in_changes_between_members_as_percent_of_their_mean_size": 18.5}, "LDA against r²SCAN+rVV10": {"on_each_member's_sign": {"agree": 3, "disagree": 0}, "on_each_pair's_order": {"agree": 3, "disagree": 0}, "mean_difference": -0.34, "mean_absolute_difference_as_percent_of_the_mean_size": 12.7, "mean_absolute_difference_in_changes_between_members_as_percent_of_their_mean_size": 7.0}, "HSE06 against r²SCAN+rVV10": {"on_each_member's_sign": {"agree": 3, "disagree": 0}, "on_each_pair's_order": {"agree": 3, "disagree": 0}, "mean_difference": 0.867, "mean_absolute_difference_as_percent_of_the_mean_size": 32.3, "mean_absolute_difference_in_changes_between_members_as_percent_of_their_mean_size": 8.7}}}, {"quantity": "the barrier to uniform reversal by the layered hexagonal structure, in meV per formula unit", "methods_and_checks": ["DFT, from structures that the learned potential PET-MAD proposed. Each semilocal functional has its own relaxations, and any other method is a single point on those of r²SCAN+rVV10. A film is a bulk cell, strained from its own composition's stress-free wurtzite phase. A barrier is its top over the starting state, so it leaves out the larger climb from any lower structure on the way. Barriers have no measured values. The nearest checks against measurements follow, for r²SCAN+rVV10. The steepest slope of a uniform reversal's energy against its polarisation, in stress-free cells, against alloy films' coercive fields: 4.0 times as large on 9 values (mark 50%). This missed our marks. In clamped AlScN it's 6 times. Films switch by nuclei and moving walls. That slope's relative changes, against those of coercive fields: the changes are 39% off; 12 of 14 go the right way. This met our marks."], "members": [{"member": "n = 0 (Al48N48)", "r²SCAN+rVV10": 282.4, "r²SCAN": 290.3, "PBEsol": 250.1, "LDA": 252.0, "HSE06": 280.7, "RPA@r²SCAN": 287.3}, {"member": "n = 4 (Al40Ca4Ti4N48)", "r²SCAN+rVV10": 232.7, "r²SCAN": 241.3, "PBEsol": 192.8, "LDA": 189.1, "HSE06": 232.0}, {"member": "n = 8 (Al32Ca8Ti8N48)", "r²SCAN+rVV10": 213.5, "r²SCAN": 224.0, "PBEsol": 173.1, "LDA": 165.3, "HSE06": 217.4}], "agreement": {"margin": 2.0, "all methods": {"on_each_member's_sign": {"agree": 3, "disagree": 0}, "on_each_pair's_order": {"agree": 3, "disagree": 0}}, "r²SCAN against r²SCAN+rVV10": {"on_each_member's_sign": {"agree": 3, "disagree": 0}, "on_each_pair's_order": {"agree": 3, "disagree": 0}, "mean_difference": 9.0, "mean_absolute_difference_as_percent_of_the_mean_size": 3.7, "mean_absolute_difference_in_changes_between_members_as_percent_of_their_mean_size": 3.8}, "PBEsol against r²SCAN+rVV10": {"on_each_member's_sign": {"agree": 3, "disagree": 0}, "on_each_pair's_order": {"agree": 3, "disagree": 0}, "mean_difference": -37.5, "mean_absolute_difference_as_percent_of_the_mean_size": 15.5, "mean_absolute_difference_in_changes_between_members_as_percent_of_their_mean_size": 11.8}, "LDA against r²SCAN+rVV10": {"on_each_member's_sign": {"agree": 3, "disagree": 0}, "on_each_pair's_order": {"agree": 3, "disagree": 0}, "mean_difference": -40.7, "mean_absolute_difference_as_percent_of_the_mean_size": 16.8, "mean_absolute_difference_in_changes_between_members_as_percent_of_their_mean_size": 25.8}, "HSE06 against r²SCAN+rVV10": {"on_each_member's_sign": {"agree": 3, "disagree": 0}, "on_each_pair's_order": {"agree": 3, "disagree": 0}, "mean_difference": 0.5, "mean_absolute_difference_as_percent_of_the_mean_size": 0.9, "mean_absolute_difference_in_changes_between_members_as_percent_of_their_mean_size": 8.1}}}, {"quantity": "the barrier on the lowest free path found, in meV per formula unit", "methods_and_checks": ["DFT, from structures that the learned potential PET-MAD proposed. Each semilocal functional has its own relaxations, and any other method is a single point on those of r²SCAN+rVV10. A film is a bulk cell, strained from its own composition's stress-free wurtzite phase. A barrier is its top over the starting state, so it leaves out the larger climb from any lower structure on the way. On a free path the rows of atoms needn't reverse in step, so its barrier depends on the cell's size. The main method is r²SCAN+rVV10. The other methods have only the saddle that is highest in the main one. Barriers have no measured values. The nearest checks against measurements follow, for r²SCAN+rVV10. The steepest slope of a uniform reversal's energy against its polarisation, in stress-free cells, against alloy films' coercive fields: 4.0 times as large on 9 values (mark 50%). This missed our marks. In clamped AlScN it's 6 times. Films switch by nuclei and moving walls. That slope's relative changes, against those of coercive fields: the changes are 39% off; 12 of 14 go the right way. This met our marks."], "members": [{"member": "n = 0 (Al48N48)", "r²SCAN+rVV10": 86.8, "r²SCAN": 83.9, "PBEsol": 84.0, "LDA": 87.0, "HSE06": 84.4}, {"member": "n = 4 (Al40Ca4Ti4N48)", "r²SCAN+rVV10": 65.4, "r²SCAN": 62.9, "PBEsol": 62.4, "LDA": 64.6, "HSE06": 62.7}, {"member": "n = 8 (Al32Ca8Ti8N48)", "r²SCAN+rVV10": 43.5, "r²SCAN": 42.0, "PBEsol": 40.6, "LDA": 41.4, "HSE06": 40.7}], "agreement": {"margin": 2.0, "all methods": {"on_each_member's_sign": {"agree": 3, "disagree": 0}, "on_each_pair's_order": {"agree": 3, "disagree": 0}}, "r²SCAN against r²SCAN+rVV10": {"on_each_member's_sign": {"agree": 3, "disagree": 0}, "on_each_pair's_order": {"agree": 3, "disagree": 0}, "mean_difference": -2.3, "mean_absolute_difference_as_percent_of_the_mean_size": 3.5, "mean_absolute_difference_in_changes_between_members_as_percent_of_their_mean_size": 3.2}, "PBEsol against r²SCAN+rVV10": {"on_each_member's_sign": {"agree": 3, "disagree": 0}, "on_each_pair's_order": {"agree": 3, "disagree": 0}, "mean_difference": -2.9, "mean_absolute_difference_as_percent_of_the_mean_size": 4.4, "mean_absolute_difference_in_changes_between_members_as_percent_of_their_mean_size": 0.5}, "LDA against r²SCAN+rVV10": {"on_each_member's_sign": {"agree": 3, "disagree": 0}, "on_each_pair's_order": {"agree": 3, "disagree": 0}, "mean_difference": -0.9, "mean_absolute_difference_as_percent_of_the_mean_size": 1.6, "mean_absolute_difference_in_changes_between_members_as_percent_of_their_mean_size": 5.3}, "HSE06 against r²SCAN+rVV10": {"on_each_member's_sign": {"agree": 3, "disagree": 0}, "on_each_pair's_order": {"agree": 3, "disagree": 0}, "mean_difference": -2.63, "mean_absolute_difference_as_percent_of_the_mean_size": 4.0, "mean_absolute_difference_in_changes_between_members_as_percent_of_their_mean_size": 0.9}}}, {"quantity": "the polarisation that reverses by the layered hexagonal structure, in μC/cm²", "methods_and_checks": ["DFT, from structures that the learned potential PET-MAD proposed. Each semilocal functional has its own relaxations, and any other method is a single point on those of r²SCAN+rVV10. A film is a bulk cell, strained from its own composition's stress-free wurtzite phase. The nearest checks against measurements follow, for r²SCAN+rVV10. The polarisation, against the remanent one of AlScN, AlBN, AlYN, AlGdN, GaScN and ZnMgO films: 7% off on 15 values (mark 10%); the changes are 37% off; 6 of 6 go the right way. This met our marks."], "members": [{"member": "n = 0 (Al48N48)", "r²SCAN+rVV10": 125.6, "r²SCAN": 125.4, "PBEsol": 124.0, "LDA": 126.0}, {"member": "n = 4 (Al40Ca4Ti4N48)", "r²SCAN+rVV10": 116.7, "r²SCAN": 116.8, "PBEsol": 114.9, "LDA": 116.1}, {"member": "n = 8 (Al32Ca8Ti8N48)", "r²SCAN+rVV10": 108.5, "r²SCAN": 108.9, "PBEsol": 106.6, "LDA": 107.1}], "agreement": {"margin": 0.3, "all methods": {"on_each_member's_sign": {"agree": 3, "disagree": 0}, "on_each_pair's_order": {"agree": 3, "disagree": 0}}, "r²SCAN against r²SCAN+rVV10": {"on_each_member's_sign": {"agree": 3, "disagree": 0}, "on_each_pair's_order": {"agree": 3, "disagree": 0}, "mean_difference": 0.1, "mean_absolute_difference_as_percent_of_the_mean_size": 0.2, "mean_absolute_difference_in_changes_between_members_as_percent_of_their_mean_size": 3.5}, "PBEsol against r²SCAN+rVV10": {"on_each_member's_sign": {"agree": 3, "disagree": 0}, "on_each_pair's_order": {"agree": 3, "disagree": 0}, "mean_difference": -1.77, "mean_absolute_difference_as_percent_of_the_mean_size": 1.5, "mean_absolute_difference_in_changes_between_members_as_percent_of_their_mean_size": 1.8}, "LDA against r²SCAN+rVV10": {"on_each_member's_sign": {"agree": 3, "disagree": 0}, "on_each_pair's_order": {"agree": 3, "disagree": 0}, "mean_difference": -0.533, "mean_absolute_difference_as_percent_of_the_mean_size": 0.7, "mean_absolute_difference_in_changes_between_members_as_percent_of_their_mean_size": 10.5}}}]}